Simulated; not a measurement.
{"title": "A matched pair for the selective deposition of SiO₂: SiH₂(NEt₂)₂, with SiMe₃(NMe₂) as the inhibitor, on Cu(111) and on SiO₂", "precursor": "SiH₂(NEt₂)₂ [bis(diethylamino)silane]", "inhibitor": "SiMe₃(NMe₂) [(dimethylamino)trimethylsilane]", "co-reactant": "H₂O [water]", "series": ["Selective deposition: SiH₂(NEt₂)₂ [bis(diethylamino)silane], after SiMe₃(NMe₂) [(dimethylamino)trimethylsilane], on two surfaces. The first is each member in turn, and the second is amorphous SiO₂ with 4.1 OH per nm²", "Selective deposition: each precursor, after SiMe₃(NMe₂) [(dimethylamino)trimethylsilane], on two surfaces. The first is bare Cu(111), and the second is amorphous SiO₂ with 4.1 OH per nm²"], "method": "Plane-wave PAW DFT, on periodic slabs. Learned potentials quenched any glass and proposed the poses and paths, and r²SCAN+rVV10 refined the lowest, so it gives the structures, bond lengths and charges. The other functionals' energies are single points on those structures, with hybrids only where the slab has a gap. A lower pose or path may exist, and only a few sorts of first reaction were searched. On a layer those were up to three sorts at what is left of the surface, and one attack on the inhibitor.", "known_errors": "Such calculations failed our test of whether they predict a measured selectivity. A kinetic rule, which we fixed beforehand, turned their energies into a call of growth on one surface, on the other, or with no selectivity. It was right for 22 of 50 published cases (44%), where always saying “no selectivity” is right for 25. Of the 25 selective cases it got 6 and had 3 backwards, and it called 9 of the other 25 selective. Where all the functionals agreed it was right for 19 of 38. On 24 further cases it got 11, as does that same guess. This tests the slabs, the energies and that rule together, and says nothing of any one energy's accuracy. The simpler comparisons of rates that are given here weren't tested themselves, and neither they nor the methods' agreement should be read as a forecast of whether or where a film grows. Each surface is one small, ideal patch, which is taken to stay as it is. A rate is that of the most reactive site that was found, however scarce, so a face with few such sites can seem as reactive as one with many. Steps, grain boundaries, dirt, later reactions, the precursor's decomposition in the gas and the growth of nuclei are left out, so a ratio of first steps' rates isn't a film's selectivity. This method's transition states missed our check against measurements: r²SCAN+rVV10 put 18 of 19, mostly of small molecules on silicon and metals, lower against the gas than experiments do, and was off by 0.38 eV on average (76% of their mean size, or 3.7 decades in a rate at 250 °C), and rev-vdW-DF2 by 0.30 eV (59%). A second check judged r²SCAN+rVV10's mean errors by pass marks that we fixed beforehand. Its measurements are mostly of small molecules, and its desorptions mostly of weakly bound ones, near 200 K. The 55 free-energy barriers to desorption from metals were 22% off, mostly too high, which passes, but is no better than guessing one value for all (rev-vdW-DF2 was 30% off, mostly too low, and misses). Without Au and Ag r²SCAN+rVV10's error is 32%, which would miss. The 31 on bare oxides and graphite were 18% off, which passes (rev-vdW-DF2 was 29% off, and misses). The 20 prefactors of desorption were 1.5 decades off, mostly too high, which only just passes, but is no better than guessing one value for all. The 16 free-energy barriers to a first reaction on metals were 26% off, mostly too low, which misses (rev-vdW-DF2 was 26% off, mostly too low, and misses). The 14 free-energy barriers to a layer's decomposition on metals were 51% off, mostly too high, which misses, and is no better than guessing one value for all (rev-vdW-DF2 was 50% off, and misses). The worst was four times too high, in a perfect layer that left its fragments no free site, and 3 more layers gave no value. The 10 chances that a precursor reacts at a collision were 4.2 decades off, too high in 8, which misses, and is no better than guessing one value for all (rev-vdW-DF2 was 4.0 decades off, too high in 8, and misses). About half of those references are our estimates from the dose that saturates a face, whereas the calculation is for its best site. The 12 chances that H₂ or CH₄ reacts at a collision with a metal were 1.6 decades off, too high in 12, which passes (rev-vdW-DF2 was 1.0 decades off, too high in 10, and passes). The 43 full layers' densities were 27% off, which misses. On metals the outcome was right for 42 of 43 molecules that react on heating, and 18 of 27 that leave whole, which misses. Another 5 of its slowest cases hadn't ended. No rate was checked for a precursor of Mo, Ru or Hf, on a native oxide, or for any precursor on a layer. The SiO₂ slab isn't in its lowest form. The values here count from the slab as it was prepared, unless they say otherwise.", "definitions": "Energies are electronic ones, in eV, with no zero-point term. A binding energy, a top and a reaction energy count from the surface and the molecule apart, and are negative where they lie lower. A reaction's top is its highest saddle, or what stands in for one, and its products may lie higher still. Its barrier is that top above the whole molecule's bound state, as it's given. No barrier was searched between that state and the gas or a path's start, so the desorption barrier is taken as the binding's size. A reaction's values are those of the site where its path was followed, and its product may lie lower at another. A table of the fastest reaction's rates takes each method's own fastest at each temperature. But on a layer each reaction's way in from the gas was followed too, and gives the top where it's the harder step. A layer's loss counts from the intact layer, with any co-reactant apart. It's that of one of the better-held molecules, so a weaker one may go sooner, and the last ones later. A method that has no value for it is given r²SCAN+rVV10's in the fates. Those and the uptakes are a freshly dosed layer's, before any co-reactant. A star marks what is bound to the surface, and ·H a molecule or ligand that has taken up a hydrogen.", "rates": {"about": "Rates are by transition-state theory, from each named method's energies on r²SCAN+rVV10's structures, with a value for each temperature. The spread is the range of the methods' logarithms. rev-vdW-DF2 and optB88-vdW are close kin, so their agreement shows little. Gases are ideal, with their translation, rigid rotation, symmetry number and spin. Calculated vibrations are r²SCAN+rVV10's harmonic ones, of the whole molecule and of the surface's light atoms that it engages. A small imaginary one counts as real, and any under 50 cm⁻¹ is raised to that. Estimated vibrations come from a rule of ours, which turns a gas's rigid motions into soft vibrations and is fitted to calculated ones, so their prefactors are only typical ones. On 919 calculated states, most of them outside that fit, it misses the free energy's thermal part by 12% on average (about 13-fold in a rate at 280 °C), and by far more with bulky ligands, so it's shifted to match a like calculated state where there is one. For a bulky precursor that is bonded or reacting on an insulator's layer, that shift instead comes from fits of ours to how tightly its structure is held, made on about 4,000 calculated states. With each face left out in turn, they miss those states' thermal part by 5% on average (about threefold in a rate at 250 °C). They're less sure in the most crowded states, and at a top that is no saddle. Every site is taken to cover 0.2 nm², to match the calculated one, to ignore its neighbours and to trap each molecule that strikes it while it's empty. Desorption follows from that by detailed balance. “At once” marks a constant over kT/h, about 10¹³ s⁻¹, where this theory fails and no spread is given. A reaction's rate is how fast an unreacted site is converted for good, if that were its only reaction. A product can fall back until its by-product leaves, or until a further step uses it up, which is assumed to take a second. Only the time that a site spends unreacted is counted, so a rate can exceed that step's. A layer's group that leaves as a molecule counts as lost only once it's in the gas. An H atom that splits off an arriving molecule on a metal is assumed not to return. The rate includes the wait for a molecule, so it can't exceed the collisions, and methods that all reach that limit may still differ on the barrier. Tunnelling, other conformers and a weakly bound molecule's free gliding are left out, so the spread isn't the whole error. These are single steps on an ideal face, and not rates of growth.", "celsius": [150, 250, 350], "pressures_Pa": {"precursor": 10, "inhibitor": 100, "co-reactant": 100}}, "surfaces": {"Cu(111)": {"is": "bare Cu(111)", "work_function_eV": {"r²SCAN+rVV10": 4.94}}, "SiO₂": {"is": "amorphous SiO₂ with 4.1 OH per nm²", "note": "This is one patch of 1.5 nm² of one glass, whose sites differ from each other and from other patches'. It has strained small rings, and hollows about 5 Å deep.", "its_form_here": "These are the values of another form of the surface, 0.02 eV below the prepared one in r²SCAN+rVV10, to which it relaxed once a molecule was taken off.", "slab's_band_edges_from_the_vacuum_eV": {"r²SCAN+rVV10": {"highest_filled": -7.94, "lowest_empty": -1.73}, "HSE06-D3(BJ)": {"highest_filled": -8.88, "lowest_empty": -1.54}}}}, "precursor_on_the_clean_surfaces": {"Cu(111)": {"cell": "1.48 nm², 108 atoms before the gas, 3×3 k-points and 510 eV", "whole_molecule": {"held_by": "2 bonds between its Si and the face's Cu, 2 bonds between its H and the face's Cu and 1 bond between its N and the face's Cu", "shortest_distances_Å": {"its Si to the face's Cu": 2.33, "its H to the face's Cu": 1.62, "its N to the face's Cu": 2.26}, "its_most_stretched_bond": "Si–H, by 11%", "bader_charge_of_the_bound_molecule_e": -0.02, "binding_energy_eV": {"r²SCAN+rVV10": -1.79, "rev-vdW-DF2": -1.2, "optB88-vdW": -1.2, "spread": "0.59 eV (33%)"}, "vibrations": "calculated", "desorption": {"log10_prefactor_per_second_at_250_C": 20.0, "log10_rate_constant_per_second": {"r²SCAN+rVV10": [-1.1, 3.0, 5.7], "rev-vdW-DF2": [6.0, 8.7, 10.5], "optB88-vdW": [6.0, 8.7, 10.5], "spread": [7.1, 5.7, 4.8]}}}, "fastest_reaction_by_r²SCAN+rVV10_at_250_C": {"equation": "SiH₂(NEt₂)₂ → SiH(NEt₂)₂* + H*", "doubts": ["Some of these results are doubtful; see the notes after them."], "sort": "scission of its Si–H bond", "lengths_at_its_top_Å": {"Si–H, parting": 1.99}, "bader_charge_of_the_gas's_atoms_at_its_end_e": -0.23, "barrier_eV": {"r²SCAN+rVV10": 0.08, "rev-vdW-DF2": 0.09, "optB88-vdW": 0.11, "spread": "0.03 eV"}, "top_eV": {"r²SCAN+rVV10": -1.71, "rev-vdW-DF2": -1.1, "optB88-vdW": -1.08, "spread": "0.63 eV (37%)"}, "reaction_energy_eV": {"r²SCAN+rVV10": -2.11, "rev-vdW-DF2": -1.47, "optB88-vdW": -1.47, "spread": "0.64 eV (30%)"}, "vibrations": "calculated", "log10_prefactor_per_second_at_250_C": 13.4, "notes_on_the_results": {"doubts": ["By r²SCAN+rVV10 at 250 °C its H could return within a second, so its rate holds only if that H is carried off.", "Its reaction energy is that of a lower form of the product, to which no way was calculated."]}}, "log10_rate_of_the_fastest_reaction_per_site_per_second": {"r²SCAN+rVV10": [4.3, 4.2, 4.2], "rev-vdW-DF2": [4.3, 4.2, 4.2], "optB88-vdW": [4.3, 4.2, 4.2], "spread": [0.0, 0.0, 0.0]}, "other_reactions": [{"equation": "SiH₂(NEt₂)₂ → C₈H₂₁N₂Si* + H*, by C–H scission", "r²SCAN+rVV10": {"reaction_energy_eV": -0.99}}]}, "SiO₂": {"cell": "1.45 nm², 101 atoms before the gas, 1×1 k-points and 540 eV", "whole_molecule": {"held_by": "1 hydrogen bond between its N and the face's H", "shortest_distances_Å": {"its N to the face's H": 1.64}, "its_most_stretched_bond": "Si–N, by 3%", "bader_charge_of_the_bound_molecule_e": 0.12, "binding_energy_eV": {"r²SCAN+rVV10": -1.17, "rev-vdW-DF2": -1.11, "optB88-vdW": -1.46, "HSE06-D3(BJ)": -1.25, "ωB97M-V": -1.16, "spread": "0.35 eV (30%)"}, "vibrations": "calculated", "desorption": {"log10_prefactor_per_second_at_250_C": 19.6, "log10_rate_constant_per_second": {"r²SCAN+rVV10": [6.8, 9.2, 10.9], "rev-vdW-DF2": [7.4, 9.7, 11.3], "optB88-vdW": [3.2, 6.4, 8.5], "HSE06-D3(BJ)": [5.7, 8.4, 10.2], "ωB97M-V": [6.8, 9.3, 10.9], "spread": [4.2, 3.3, 2.8]}}}, "fastest_reaction_by_r²SCAN+rVV10_at_250_C": {"equation": "O–H* + SiH₂(NEt₂)₂ → O–SiH₂(NEt₂)* + HNEt₂", "doubts": ["Some of these results are doubtful; see the notes after them."], "sort": "exchange of its NEt₂ with the face's O–H", "lengths_at_its_top_Å": {"O–H, parting": 1.36, "H–N, forming": 1.03, "Si–O, forming": 2.29}, "barrier_eV": {"r²SCAN+rVV10": 0.17, "rev-vdW-DF2": 0.18, "optB88-vdW": 0.25, "HSE06-D3(BJ)": 0.27, "ωB97M-V": 0.19, "spread": "0.10 eV (59%)"}, "top_eV": {"r²SCAN+rVV10": -1.0, "rev-vdW-DF2": -0.94, "optB88-vdW": -1.21, "HSE06-D3(BJ)": -0.98, "ωB97M-V": -0.97, "spread": "0.27 eV (27%)"}, "reaction_energy_with_the_by_product_in_the_gas_eV": {"r²SCAN+rVV10": -0.92, "rev-vdW-DF2": -0.85, "optB88-vdW": -0.97, "HSE06-D3(BJ)": -0.94, "ωB97M-V": -0.92, "spread": "0.12 eV (13%)"}, "the_same_with_the_product_settled_to_a_lower_form_which_the_rates_do_not_use_eV": {"r²SCAN+rVV10": -1.19, "rev-vdW-DF2": -1.11, "optB88-vdW": -1.37, "HSE06-D3(BJ)": -1.25, "ωB97M-V": -1.25, "spread": "0.26 eV (22%)"}, "desorption_barrier_of_the_by_product_eV": {"r²SCAN+rVV10": 0.46, "rev-vdW-DF2": 0.42, "optB88-vdW": 0.7, "HSE06-D3(BJ)": 0.55, "ωB97M-V": 0.56, "spread": "0.28 eV (61%)"}, "vibrations": "calculated", "log10_prefactor_per_second_at_250_C": 11.1, "notes_on_the_results": {"doubts": ["An approximate top stands in for its transition state, so its rate is rough.", "Its top is a saddle that a separate search of ours found, and wasn't converged again here."]}}, "log10_rate_of_the_fastest_reaction_per_site_per_second": {"r²SCAN+rVV10": [4.3, 3.9, 2.8], "rev-vdW-DF2": [4.3, 3.5, 2.3], "optB88-vdW": [4.3, 4.2, 4.0], "HSE06-D3(BJ)": [4.3, 3.8, 2.7], "ωB97M-V": [4.3, 3.7, 2.6], "spread": [0.0, 0.7, 1.7]}, "other_reactions": [{"equation": "O–H* + SiH₂(NEt₂)₂ → O–SiH(NEt₂)₂* + H₂", "r²SCAN+rVV10": {"reaction_energy_with_the_by_product_in_the_gas_eV": -1.98}}]}}, "inhibitor_on_the_clean_surfaces": {"Cu(111)": {"cell": "0.88 nm², 64 atoms before the gas, 4×4 k-points and 510 eV", "whole_molecule": {"held_by": "no bond or hydrogen bond, going by distances", "shortest_distances_Å": {"its N to the face's Cu": 2.36}, "its_most_stretched_bond": "Si–N, by 4%", "bader_charge_of_the_bound_molecule_e": 0.0, "binding_energy_eV": {"r²SCAN+rVV10": -0.93, "rev-vdW-DF2": -0.66, "optB88-vdW": -0.81, "spread": "0.27 eV (29%)"}, "vibrations": "calculated", "desorption": {"log10_prefactor_per_second_at_250_C": 18.0, "log10_rate_constant_per_second": {"r²SCAN+rVV10": [7.8, 9.7, 11.0], "rev-vdW-DF2": [11.0, 12.4, "at once"], "optB88-vdW": [9.2, 10.9, 12.0], "spread": [3.2, 2.7, null]}}}, "fastest_reaction_by_r²SCAN+rVV10_at_250_C": {"equation": "SiMe₃(NMe₂) → C₅H₁₄NSi* + H*, by C–H scission", "doubts": ["Some of these results are doubtful; see the notes after them."], "sort": "scission of one of its C–H bonds", "lengths_at_its_top_Å": {"C–H, parting": 2.1}, "bader_charge_of_the_gas's_atoms_at_its_end_e": -0.26, "barrier_eV": {"r²SCAN+rVV10": 0.96, "rev-vdW-DF2": 0.87, "optB88-vdW": 0.94, "spread": "0.09 eV (9%)"}, "top_eV": {"r²SCAN+rVV10": 0.03, "rev-vdW-DF2": 0.21, "optB88-vdW": 0.13, "spread": "0.18 eV"}, "reaction_energy_eV": {"r²SCAN+rVV10": -0.37, "rev-vdW-DF2": -0.09, "optB88-vdW": -0.17, "spread": "0.28 eV (76%)"}, "vibrations": "calculated", "log10_prefactor_per_second_at_250_C": 13.2, "notes_on_the_results": {"doubts": ["By r²SCAN+rVV10 at 250 °C its H could return within a second, so its rate holds only if that H is carried off."]}}, "log10_rate_of_the_fastest_reaction_per_site_per_second": {"r²SCAN+rVV10": [0.8, 0.7, 0.7], "rev-vdW-DF2": [-1.3, -1.0, -0.8], "optB88-vdW": [-0.3, -0.2, -0.1], "spread": [2.1, 1.7, 1.5]}, "other_reactions": [{"equation": "SiMe₃(NMe₂) → SiMe₃* + NMe₂*", "r²SCAN+rVV10": {"reaction_energy_eV": -0.45}}]}, "SiO₂": {"cell": "1.45 nm², 101 atoms before the gas, 1×1 k-points and 540 eV", "whole_molecule": {"held_by": "1 hydrogen bond between its N and the face's H", "shortest_distances_Å": {"its N to the face's H": 1.61}, "its_most_stretched_bond": "Si–N, by 3%", "bader_charge_of_the_bound_molecule_e": 0.12, "binding_energy_eV": {"r²SCAN+rVV10": -1.08, "rev-vdW-DF2": -1.06, "optB88-vdW": -1.3, "HSE06-D3(BJ)": -1.18, "ωB97M-V": -1.06, "spread": "0.24 eV (22%)"}, "vibrations": "calculated", "desorption": {"log10_prefactor_per_second_at_250_C": 18.4, "log10_rate_constant_per_second": {"r²SCAN+rVV10": [6.5, 8.8, 10.3], "rev-vdW-DF2": [6.8, 9.0, 10.5], "optB88-vdW": [4.0, 6.7, 8.6], "HSE06-D3(BJ)": [5.4, 7.9, 9.6], "ωB97M-V": [6.9, 9.1, 10.6], "spread": [2.9, 2.4, 2.0]}}}, "fastest_reaction_by_r²SCAN+rVV10_at_250_C": {"equation": "O–H* + SiMe₃(NMe₂) → O–SiMe₃* + HNMe₂", "doubts": ["Some of these results are doubtful; see the notes after them."], "sort": "exchange of its NMe₂ with the face's O–H", "lengths_at_its_top_Å": {"O–H, parting": 2.16, "H–N, forming": 1.02, "Si–O, forming": 1.93}, "barrier_eV": {"r²SCAN+rVV10": 0.45, "rev-vdW-DF2": 0.48, "optB88-vdW": 0.43, "HSE06-D3(BJ)": 0.54, "ωB97M-V": 0.38, "spread": "0.16 eV (36%)"}, "top_eV": {"r²SCAN+rVV10": -0.64, "rev-vdW-DF2": -0.59, "optB88-vdW": -0.87, "HSE06-D3(BJ)": -0.64, "ωB97M-V": -0.68, "spread": "0.28 eV (44%)"}, "reaction_energy_with_the_by_product_in_the_gas_eV": {"r²SCAN+rVV10": -0.99, "rev-vdW-DF2": -0.92, "optB88-vdW": -1.02, "HSE06-D3(BJ)": -1.01, "ωB97M-V": -1.0, "spread": "0.10 eV (10%)"}, "desorption_barrier_of_the_by_product_eV": {"r²SCAN+rVV10": 0.51, "rev-vdW-DF2": 0.47, "optB88-vdW": 0.66, "HSE06-D3(BJ)": 0.54, "ωB97M-V": 0.54, "spread": "0.19 eV (37%)"}, "vibrations": "calculated", "log10_prefactor_per_second_at_250_C": 12.1, "notes_on_the_results": {"doubts": ["An approximate top stands in for its transition state, so its rate is rough.", "Its top is a saddle that a separate search of ours found, and wasn't converged again here."]}}, "log10_rate_of_the_fastest_reaction_per_site_per_second": {"r²SCAN+rVV10": [4.4, 3.3, 2.6], "rev-vdW-DF2": [3.8, 2.8, 2.2], "optB88-vdW": [5.2, 5.1, 4.4], "HSE06-D3(BJ)": [4.1, 3.3, 2.6], "ωB97M-V": [4.8, 3.7, 2.9], "spread": [1.4, 2.3, 2.2]}}}, "inhibitor_layers": {"Cu(111)": {"form": "a layer of SiC₅H₁₄N from SiMe₃(NMe₂), held by C–Cu bonds (SiMe₃(NMe₂) → SiC₅H₁₄N* + ½ H₂)", "height_Å": 6.2, "bonds_to_the_face": {"C–Cu": {"for_each_molecule": 1.5, "mean_Å": 2.17}, "N–Cu": {"for_each_molecule": 0.2, "mean_Å": 2.19}}, "share_of_the_face_hidden_from_above": 0.98, "widest_opening_from_above_Å": 0.5, "widest_opening_with_one_missing_Å": 5.2, "energy_of_adding_the_first_eV": {"r²SCAN+rVV10": -0.1, "rev-vdW-DF2": 0.21, "optB88-vdW": 0.15, "spread": "0.31 eV (310%)"}, "notes_on_the_results": {"doubts": ["By r²SCAN+rVV10 this form wouldn't be taken up in 100 s at 100 Pa and then stay for a second, between 100 and 300 °C, so the layer may not form.", "At 200 °C, with the inhibitor at 100 Pa and what it gives off at 0.1 Pa, this layer's free energy is about 2.2 eV a cell above that of the clean face, by r²SCAN+rVV10 and a lone molecule's thermal terms. So it would fill only with more of the inhibitor, or less of that gas."]}}, "SiO₂": {"form": "a layer of SiC₃H₉ from SiMe₃(NMe₂), held by Si–O bonds, in place of some of the face's H (SiMe₃(NMe₂) + H* → SiC₃H₉* + C₂H₇N)", "molecules_in_the_cell": 4, "molecules_per_nm2": 2.8, "height_Å": 3.1, "bonds_to_the_face": {"Si–O": {"for_each_molecule": 1.0, "mean_Å": 1.67}}, "share_of_the_face_hidden_from_above": 0.79, "widest_opening_from_above_Å": 3.2, "widest_opening_with_one_missing_Å": 5.1, "face's_protons_left_in_the_cell": {"O–H": 2}, "energy_of_adding_the_first_eV": {"r²SCAN+rVV10": -1.06, "rev-vdW-DF2": -0.97, "optB88-vdW": -1.11, "HSE06-D3(BJ)": -1.12, "ωB97M-V": -1.06, "spread": "0.15 eV (14%)"}, "loss_by_heat": {"equation": "C₃H₉OSi* + H* → C₃H₁₀OSi", "doubts": ["Some of these results are doubtful; see the notes after them."], "top_eV": {"r²SCAN+rVV10": 1.49, "rev-vdW-DF2": 1.39, "optB88-vdW": 1.46, "HSE06-D3(BJ)": 1.59, "ωB97M-V": 1.52, "spread": "0.20 eV (13%)"}, "reaction_energy_with_the_by_product_in_the_gas_eV": {"r²SCAN+rVV10": 2.16, "rev-vdW-DF2": 1.95, "optB88-vdW": 2.21, "HSE06-D3(BJ)": 2.31, "ωB97M-V": 2.17, "spread": "0.36 eV (17%)"}, "vibrations": "calculated and estimated", "log10_rate_per_molecule_per_second": {"r²SCAN+rVV10": [-5.6, -1.4, 1.1], "rev-vdW-DF2": [-3.7, -0.4, 1.9], "optB88-vdW": [-6.0, -1.5, 1.2], "HSE06-D3(BJ)": [-7.2, -2.5, 0.2], "ωB97M-V": [-5.7, -1.7, 0.8], "spread": [3.5, 2.1, 1.7]}, "notes_on_the_results": {"doubts": ["Its top has no imaginary vibration among the atoms that were moved, so it's very flat, or needs more of the face to move.", "A path with a saddle 0.28 eV lower was passed over, for its poorer product or its other stages.", "The step C₃H₉OSi* + H* → C₃H₁₀OSi uses up a cell's 2 remaining acidic H, so by itself it can take at most 2 of its 4 molecules, and only thins the layer.", "The layer is crowded, in that its weakest molecule gains 0.4 eV less than a lone one in r²SCAN+rVV10. Any one molecule's loss can relieve that, so a fast loss may only thin the layer."]}}, "loss_by_H₂O": {"equation": "C₃H₉Si* + H₂O → C₃H₁₀OSi + H*", "doubts": ["Some of these results are doubtful; see the notes after them."], "top_eV": {"rev-vdW-DF2": 1.15, "HSE06-D3(BJ)": 1.27, "ωB97M-V": 1.22}, "reaction_energy_with_the_by_product_in_the_gas_eV": {"rev-vdW-DF2": 0.29, "optB88-vdW": 0.51, "HSE06-D3(BJ)": 0.46, "ωB97M-V": 0.45}, "vibrations": "calculated", "log10_rate_per_molecule_per_second": {"rev-vdW-DF2": [-12.5, -9.8], "HSE06-D3(BJ)": [-14.0, -11.0, -9.0], "ωB97M-V": [-13.4, -10.5, -8.6]}, "notes_on_the_results": {"doubts": ["The layer is crowded, in that its weakest molecule gains 0.4 eV less than a lone one in r²SCAN+rVV10. Any one molecule's loss can relieve that, so a fast loss may only thin the layer."]}}}}, "precursor_on_a_full_layer": {"Cu(111)": "It wasn't calculated, since this layer isn't shown to stay at any of these temperatures, by any of the methods."}, "precursor_on_a_layer_with_one_molecule_missing": {"Cu(111)": "It wasn't calculated, since this layer isn't shown to stay at any of these temperatures, by any of the methods.", "SiO₂": {"note": "These take the layer as given, though r²SCAN+rVV10 doesn't show it to stay at 350 °C.", "cell": "1.45 nm², with 137 atoms in the slab and its layer, 1×1 k-points and a cutoff of 540 eV", "not_searched": ["The clean face's reaction O–H* + SiH₂(NEt₂)₂ → O–SiH(NEt₂)₂* + H₂ wasn't searched here."], "whole_molecule": {"held_by": "no bond or hydrogen bond, going by distances", "shortest_distances_Å": {"its H to an inhibitor's H": 2.19}, "height_of_its_Si_above_the_undisturbed_layer's_highest_heavy_atom_Å": 1.9, "bader_charge_of_the_bound_molecule_e": 0.0, "binding_energy_eV": {"r²SCAN+rVV10": -0.72, "rev-vdW-DF2": -0.64, "optB88-vdW": -1.01, "HSE06-D3(BJ)": -0.75, "ωB97M-V": -0.82, "spread": "0.37 eV (51%)"}, "vibrations": "estimated", "desorption": {"log10_rate_constant_per_second": {"r²SCAN+rVV10": [11.7, "at once", "at once"], "rev-vdW-DF2": [12.6, "at once", "at once"], "optB88-vdW": [8.2, 10.3, 11.6], "HSE06-D3(BJ)": [11.3, 12.8, "at once"], "ωB97M-V": [10.5, 12.1, "at once"], "spread": [4.4, null, null]}}}, "fastest_reaction_by_r²SCAN+rVV10_at_250_C": {"equation": "O–H* + SiH₂(NEt₂)₂ → O–SiH₂(NEt₂)* + HNEt₂", "sort": "exchange of its NEt₂ with the face's O–H", "lengths_at_its_top_Å": {"O–H, parting": 1.51, "H–N, forming": 1.09, "Si–O, forming": 2.48}, "barrier_eV": {"r²SCAN+rVV10": 0.55, "rev-vdW-DF2": 0.49, "optB88-vdW": 0.53, "HSE06-D3(BJ)": 0.55, "ωB97M-V": 0.57, "spread": "0.08 eV (15%)"}, "top_eV": {"r²SCAN+rVV10": -0.17, "rev-vdW-DF2": -0.15, "optB88-vdW": -0.48, "HSE06-D3(BJ)": -0.2, "ωB97M-V": -0.25, "spread": "0.33 eV (194%)"}, "reaction_energy_with_the_by_product_in_the_gas_eV": {"r²SCAN+rVV10": -0.65, "rev-vdW-DF2": -0.54, "optB88-vdW": -0.75, "HSE06-D3(BJ)": -0.68, "ωB97M-V": -0.71, "spread": "0.21 eV (32%)"}, "desorption_barrier_of_the_by_product_eV": {"r²SCAN+rVV10": 0.4, "rev-vdW-DF2": 0.37, "optB88-vdW": 0.57, "HSE06-D3(BJ)": 0.41, "ωB97M-V": 0.49, "spread": "0.20 eV (50%)"}, "vibrations": "calculated and estimated", "log10_prefactor_per_second_at_250_C": 11.2}, "log10_rate_of_the_fastest_reaction_per_site_per_second": {"r²SCAN+rVV10": [-2.9, -3.1, -3.1], "rev-vdW-DF2": [-3.2, -3.3, -3.3], "optB88-vdW": [0.8, 0.0, -0.6], "HSE06-D3(BJ)": [-2.6, -2.8, -2.9], "ωB97M-V": [-2.0, -2.3, -2.5], "spread": [4.0, 3.3, 2.7]}}}, "comparison": {"about": "These are calculated steps on ideal slabs, and no forecast of whether or where a film grows, even where the methods agree. A rule that we built on such steps called 22 of 50 published cases of selective deposition rightly (44%), where always saying “no selectivity” gets 25. What follows comes from the same states as the rates above. The precursor's uptake is how often an empty site gains it for at least a second. Where the bound molecule stays that long, every collision is assumed to count, less any that a calculated saddle before that state turns back. Otherwise it's the collisions times the chance of its likeliest reaction that leaves its central atom there. It has a range where a product can fall back or carry that atom off, or where the whole molecule, if it ignored its neighbours, would fill most sites but leaves within a second, as the further step that uses that state up takes a second or no time. Where r²SCAN+rVV10 has a by-product leave within that second, its calculated exit is the further step, and gives no range. By our own criterion the inhibitor stays where a lone molecule takes the layer's form within 100 s at 100 Pa, and then can't return to the gas within a second. A form that loses an H to a metal, or an acidic one to a bare metallic nitride's N or a metal's adsorbed O (whose hop to the metal is assumed), stays instead unless it's over 0.2 eV uphill in free energy, with that H adsorbed or gone as H₂ at 0.1 Pa, and always where we lack the H's energy. The layer is then taken to be complete, unless heat removes one of its molecules, or takes one over the top of a scission on a metal (other than a β hydrogen's), within a second, which may only thin it, and the precursor then has no rate. Nor has it where a form that wouldn't last crosses such a top, or loses one of two fragments other than H, sooner than it returns to the gas. Otherwise, where no form stays the surface is taken to be clean, though a few molecules may still break there, and where only another form does, whose layer wasn't calculated, the precursor has no rate. A layer is full by our own cut-off on what a further molecule gains, and a missing molecule's site is as it was before the inhibitor came. Further bonds, cross-links and reactions of a molecule's leftover ligands are left out, and only a few sorts of loss were searched. A form that has given off a by-product is assumed not to return, though on a hydroxylated oxide it might, by taking a neighbouring OH's proton.", "the_inhibitor's_fate": {"Cu(111)": {"r²SCAN+rVV10": ["doesn't stay", "doesn't stay", "doesn't stay"], "rev-vdW-DF2": ["doesn't stay", "doesn't stay", "doesn't stay"], "optB88-vdW": ["doesn't stay", "doesn't stay", "doesn't stay"]}, "SiO₂": {"r²SCAN+rVV10": ["stays", "stays", "is thinned by heat"], "rev-vdW-DF2": ["stays", "stays", "is thinned by heat"], "optB88-vdW": ["stays", "stays", "is thinned by heat"], "HSE06-D3(BJ)": ["stays", "stays", "is thinned by heat"], "ωB97M-V": ["stays", "stays", "is thinned by heat"]}}, "log10_of_the_precursor's_uptake_on_Cu(111)_over_that_on_SiO₂": {"without the inhibitor": {"r²SCAN+rVV10": [0.0, 0.3, 1.4], "rev-vdW-DF2": [0.0, 0.7, 1.9], "optB88-vdW": [0.0, 0.0, 0.2], "spread": [0.0, 0.7, 1.7]}}, "at_250_C": {"the inhibitor": "By r²SCAN+rVV10, on Cu(111) the inhibitor doesn't stay, and on SiO₂ it stays. On SiO₂ the inhibitor's own barrier is rough, as its top is no saddle. On SiO₂ heat removes a better-held molecule of the layer in very roughly 10^1 s (C₃H₉OSi* + H* → C₃H₁₀OSi, +2.2 eV), but that uses up the acidic H, and so only thins it. What that leaves can differ from the calculated gap. On SiO₂ one more molecule would still lower the free energy, by about 0.5 eV. On SiO₂ our full layer is denser than most measured trimethylsilyl layers on silica, so a real one may block far less. The film's own surface is like SiO₂, so in this model further doses of the inhibitor would fare on the film as they do there.", "without the inhibitor": "By r²SCAN+rVV10, on Cu(111) the precursor is taken up by reacting (SiH₂(NEt₂)₂ → SiH(NEt₂)₂* + H*), at about 10^4 s⁻¹. On Cu(111) that holds only if the H that it loses doesn't return. On SiO₂ the precursor is taken up by reacting (O–H* + SiH₂(NEt₂)₂ → O–SiH₂(NEt₂)* + HNEt₂), at very roughly 10^4 s⁻¹. On SiO₂ the top is approximate, so the rate is rough. On SiO₂ part of that reaction's way has no calculated top, so the rate may be too high. Its calculated uptake is within tenfold on the two by all 3 methods. It's over 1 s⁻¹ on both by all 3 methods."}}, "run_times": {"about": "Measured hours of all the calculations that this pair draws on, most of which other records share. A card is a GPU.", "programs": ["dft", "dft", "PET-MAD-S 1.6.0", "simple-dftd3 1.7"], "r²SCAN+rVV10": {"core_hours": 1337.52}, "rev-vdW-DF2": {"core_hours": 123.42}, "optB88-vdW": {"core_hours": 99.56}, "HSE06-D3(BJ)": {"core_hours": 24.15, "card_hours": 0.19}, "ωB97M-V": {"core_hours": 75.47, "card_hours": 0.35}, "searches, and other runs": {"core_hours": 451.4, "card_hours": 0.2}}}